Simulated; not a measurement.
{"formula": "AgBi2PdO6", "space_group": "R3", "property": "band gap", "method": {"name": "HSE06, without phonons or spin–orbit coupling", "program": "dft", "known_error": "We have no test on such magnets, and in our tests on 44 magnetic insulators of 3d metals HSE06 missed the measured gap by 0.7 eV on average."}, "notes": ["The least direct gap is taken within one spin.", "Spin–orbit coupling, which is left out, may narrow or close this gap.", "In our tests on 266 insulators with bismuth, it took 0.45 eV off the gap in the median, and up to 1.7.", "HSE06 with spin–orbit coupling isn't set up here for magnets.", "Coordinates of k are in the reciprocal axes of the conventional cell.", "The remaining notes are on the crystal's structure and ground state.", "Without a U, r²SCAN can turn an insulating oxide or halide with moments into a metal.", "r²SCAN can give a metal moments that are too large, or that the real one lacks, and can choose the wrong order."], "caution": "The crystal's structure or ground state is in some doubt; see the notes after the results.", "values": {"band_gap_eV": 0.55, "gap_type": "between opposite spins", "valence_top_at": "zone-boundary point k = (0, 0.5, 1)", "conduction_bottom_at": "zone-boundary point k = (0.5, 0, 0.5)", "least_direct_gap_eV": 0.6, "least_direct_gap_at": "zone-boundary point k = (0.5, 0, 0.5)", "band_gap_with_spin_orbit_eV": null, "sizes_of_the_largest_moments_within_atomic_spheres_μB": {"O": 0.17}}, "structure": {"cell": {"a": 5.717, "c": 14.835}, "sites": [["Ag", "3a", 0, 0, 0], ["Bi", "3a", 0, 0, 0.2147], ["Bi", "3a", 0, 0, 0.7289], ["Pd", "3a", 0, 0, 0.5206], ["O", "9b", 0.0567, 0.3368, 0.1165], ["O", "9b", 0.056, 0.6545, 0.272]], "relaxed_in": "r²SCAN", "starting_structure": "a calculated one from the Alexandria database"}, "ground_state": {"method": "r²SCAN", "program": "dft", "energy_above_hull_meV_per_atom": 85, "band_gap_eV": 0.0, "band_gap_with_spin_orbit_eV": 0.0, "magnetic_order": "ferromagnetic", "kind_of_order_is_decided_in_this_method": false}, "notes_on_the_results": {"notes": ["The valence top is in the majority spin, and the conduction bottom in the other.", "The structure was relaxed as a metal's, since r²SCAN leaves it no gap.", "The remaining notes are on the crystal's structure and ground state.", "The magnetic order is undecided, since a rougher run with opposed spins, which are slight within the atomic spheres, ended near or below parallel spins and wasn't followed up."]}, "run_times": {"this_property": ["HSE06 single point with band energies, 2 runs (10 atoms, 5×5×5 k-mesh, spin-polarised): 75 s (bands at 3 k-points) and 1.7 min (bands at 7 k-points) on 16 vCPUs (AMD EPYC).", "PBEsol+U single point (10 atoms, 16 k-points, spin-polarised): 6 s on 4 vCPUs (AMD EPYC).", "HSE06 single point (10 atoms, 5×5×5 k-mesh, spin-polarised): 43 s on 16 vCPUs (AMD EPYC).", "Together these used 59 vCPU-minutes."]}}